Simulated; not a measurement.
{"formula": "PaPuO4", "space_group": "I4_1/amd", "property": "relaxed structure and formation energy", "method": {"name": "r²SCAN", "program": "dft", "known_error": "On compounds of Pa to Cm in our tests, with or without rVV10, it missed over 50 measured formation enthalpies by 0.07 to 0.08 eV per atom and 147 volumes by 2.2% on average."}, "notes": ["A learned potential took the relaxation's first steps, and DFT finished it. No distortion of lower symmetry was looked for, except any that an order of spins or orbitals brings, so the crystal may be unstable against one.", "The values with spin–orbit coupling rest on a further run, with no atom moved and the spins started along c. All the others leave it out. With Pa to Cm we haven't tested the coupling's effect on the formation energy against measurement, and it can differ much between functionals and between programs.", "The hull is built from a list of measured and predicted phases of these elements, in the same method. Most of those were relaxed by a learned potential and then loosely by DFT, which in a few left the potential's cell as it was.", "In our tests the cohesive energies of Th to Cm missed by up to 1 eV per atom.", "The density takes Pu's mass number as 244.", "Few compounds of Pa have been made, so a missing competing phase is likelier than usual.", "The relaxed crystal is itself among the listed phases, one from the Materials Project.", "A partly filled 5f shell has several states in r²SCAN, and a calculation can end in one that is up to 0.1 eV per atom above the lowest, with another gap and another ranking of the magnetic orders.", "The moments on plutonium are the spins alone, without the orbital moment, which opposes the spin and is usually as large or larger. The real moments on plutonium, and their order, may be quite different, or they may vanish. With five 5f electrons plutonium's real moment is about 1 μB at most, and with six it is zero, so a larger spin here doesn't mean a larger real moment.", "Protactinium and plutonium have no stable isotopes, so this crystal is radioactive.", "Its two gaps alone don't show whether spin–orbit coupling has inverted the bands.", "r²SCAN can choose the wrong magnetic order, or give one to a crystal that really has none."], "caution": "Some of these results are doubtful; see the notes after them.", "structure": {"origin_choice": 2, "cell": {"a": 5.456, "c": 10.846}, "sites": [["Pa", "4a", 0, 0.75, 0.125], ["Pu", "4b", 0, 0.25, 0.375], ["O", "16f", 0.2352, 0, 0]], "relaxed_in": "r²SCAN", "before_relaxation": {"source": "a calculated one from the Materials Project", "space_group": "I4_1/amd", "origin_choice": 2, "cell": {"a": 5.452, "c": 10.819}, "sites": [["Pa", "4a", 0, 0.75, 0.125], ["Pu", "4b", 0, 0.25, 0.375], ["O", "16f", 0.2361, 0, 0]]}}, "values": {"formation_energy_eV_per_atom": -3.864, "energy_above_hull_meV_per_atom": 0, "cohesive_energy_eV_per_atom": 7.36, "band_gap_eV": 0.26, "gap_is_direct": false, "least_direct_gap_eV": 0.35, "density_g_per_cm3": 11.09, "volume_Å3_per_atom": 13.45, "magnetic_order": "ferromagnetic", "kind_of_order_is_decided_in_this_method": false, "net_moment_μB_per_formula_unit": 5.0, "formation_energy_with_spin_orbit_eV_per_atom": -3.871, "band_gap_with_spin_orbit_eV": 0.21, "dimensions_of_bonding": 3, "is_polar": false, "nearest_neighbours_Å": {"Pa–O": 2.31, "Pu–O": 2.41}, "neighbours": {"Pa": "8 O at 2.31 Å [PaO₈ cube]", "Pu": "8 O at 2.41 Å [PuO₈ cube]", "O": "2 Pa at 2.31 Å and 2 Pu at 2.41 Å"}, "shortest_distances_of_other_pairs_Å": {"Pa–Pa": 3.85, "Pa–Pu": 3.85, "Pu–Pu": 3.85}, "lowest_mixture_of_other_formulas": [{"formula": "PaPu2O6", "space_group": "Immm", "share_of_atoms": 0.6, "formation_energy_eV_per_atom": -3.797, "structure_is_from": "Alexandria"}, {"formula": "Pa3PuO8", "space_group": "Pm-3m", "share_of_atoms": 0.4, "formation_energy_eV_per_atom": -3.871, "structure_is_from": "Alexandria"}], "energy_above_that_mixture_meV_per_atom": -37}, "notes_on_the_results": {"notes": ["Through its 8 O, Pa shares edges with 4 Pa and 8 Pu. Through its 8 O, Pu shares edges with 8 Pa and 4 Pu.", "The formation energy is relative to tetragonal Pa, distorted δ-Pu (not its usual form, antiferromagnetic in r²SCAN, unlike the real metal) and O₂ molecules.", "Another structure of this formula, one from the Materials Project in space group P4/mmm, lies 3 meV per atom above the crystal, which counts as a tie, and has nearly the same volume.", "The magnetic order is undecided, since an order that lay near or below parallel spins in rougher runs has no final run on this structure.", "A distortion to a lower symmetry strains the crystal by up to 0.2% and shifts atoms by up to 0.02 Å, which is averaged out in the structure that is given.", "The band gap is indirect, from a point near k = (0.2, 0.2, 0) to a point near k = (0.33, 0.32, 0.02). Both edges of the gap belong to the majority spin. The least direct gap within one spin lies at a point near k = (0.37, 0.33, 0.2). r²SCAN puts the filled 5f levels of plutonium too high and the empty ones too low, so the real gap may be much wider than r²SCAN's, as it was by 1.5 to 2 eV in our tests of three dioxides. Here k is in the reciprocal axes of the conventional cell."]}, "run_times": {"relaxation_and_ground_state": ["r²SCAN single point, 4 runs (12 atoms, spin-polarised): from 24 s (128 k-points, light settings) to 55 s (147 k-points, light settings) on 4 vCPUs (Intel Xeon), summing to 2.2 min.", "r²SCAN single point, 10 runs (spin-polarised): from 37 s (12 atoms, 600 k-points) to 7.1 min (24 atoms, 64 k-points, light settings) on 16 vCPUs, summing to 30 min.", "r²SCAN relaxation, 4 runs (spin-polarised): from 54 s (12 atoms, 245 k-points, 6 steps) to 12 min (24 atoms, 120 k-points, 5 steps) on 16 vCPUs, summing to 20 min.", "r²SCAN single point with band energies, 3 runs (12 atoms, 245 k-points, spin-polarised): from 4.2 min (bands at 15 k-points) to 4.5 min (bands at 25 k-points) on 16 vCPUs (Intel Xeon), summing to 13 min.", "r²SCAN single point with band energies (12 atoms, 75 k-points, bands at 20 k-points, spin-polarised): 4.6 min on 4 vCPUs (Intel Xeon).", "r²SCAN+SOC single point with band energies, 2 runs (12 atoms, 75 k-points): 1.7 min (bands at 20 k-points) and 3.0 min (with a search for the band edges over many further k-points) on 16 vCPUs.", "Together these used 19 vCPU-hours."]}}